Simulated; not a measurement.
{"formula": "HfAu4Al3", "space_group": "R-3m", "property": "Mössbauer parameters", "of": {"nucleus": "197Au"}, "method": {"name": "r²SCAN", "program": "dft", "known_error": "Those of linear gold(I) were 11 to 38% too small, and those of square-planar gold(III) up to 1.9 mm/s off, most of all where the measured one is near zero."}, "notes": ["Spin–orbit coupling is left out, which can move the gradients at and beside Hf and Au. In our tests it moved some heavy elements' by next to nothing, and Bi's in Bi₂Se₃ by over half.", "The line was fitted to shifts from −1.47 to +2.45 mm/s, so one outside that range may be further off."], "values": {"sites": {"Au1": {"isomer_shift_mm_per_s": null, "quadrupole_splitting_mm_per_s": -0.63, "Vzz_1e21_V_per_m2": -5.93, "asymmetry": 0.02, "Vzz_axis": "along c"}, "Au2": {"isomer_shift_mm_per_s": null, "quadrupole_splitting_mm_per_s": 1.82, "Vzz_1e21_V_per_m2": 17.1, "asymmetry": 0, "Vzz_axis": "along c (towards a neighbouring Al)"}}}, "structure": {"cell": {"a": 4.396, "c": 24.408}, "sites": [["Hf", "3a", 0, 0, 0], ["Au", "6c", 0, 0, 0.129], ["Au", "6c", 0, 0, 0.3891], ["Al", "3b", 0, 0, 0.5], ["Al", "6c", 0, 0, 0.2535]], "relaxed_in": "r²SCAN", "starting_structure": "a calculated one from the Alexandria database"}, "ground_state": {"method": "r²SCAN", "program": "dft", "energy_above_hull_meV_per_atom": 95, "magnetic_order": "none"}, "notes_on_the_results": {"notes": ["The parameters are for atoms at rest. Velocities are for the γ ray of 77.3 keV. The splitting has the sign of eQVzz, for the ground level's tabulated quadrupole moment Q of +547 mb (Stone, IAEA, INDC(NDS)-0833, 2021). A site's number counts its element's sites in the structure's order.", "At Au1 the isomer shift comes out as +2.19 mm/s.", "At Au2 the isomer shift comes out as +5.47 mm/s.", "By Löwdin's projections in the DFT code, Au1's d orbitals hold 9.61 electrons, and dxy + dx²−y² − (dxz + dyz)/2 − dz² is −0.02, with z along the axis of Vzz; Au2's d orbitals hold 9.53 electrons, and dxy + dx²−y² − (dxz + dyz)/2 − dz² is −0.03, with z along the axis of Vzz. These counts move charge from anions to cations, so they compare only between sites with like neighbours, and to about 0.03 electron. A positive imbalance makes Vzz more positive, but uneven p orbitals, which aren't counted, often outweigh it.", "The isomer shift is against a source in Pt, from the density at the nucleus by a straight line that is fitted to the measured shifts of 12 sites. It misses those by nearly a fifth of their range, so the shift isn't given as a value.", "The remaining notes are on the crystal's structure and ground state.", "The crystal's relaxation began in space group C2/m with 8 atoms in the primitive cell, and ended within 0.03 Å of the higher symmetry of space group R-3m."]}, "run_times": {"this_property": ["r²SCAN single point with electric field gradients (8 atoms, 3,249 k-points): 53 s on 16 vCPUs (Intel Xeon).", "r²SCAN single point with electric field gradients on a coarser k-mesh as a check (8 atoms, 1,536 k-points): 2.4 min on 4 vCPUs (Intel Xeon).", "r²SCAN single point (8 atoms, 720 k-points): 13 s on 16 vCPUs (AMD EPYC).", "Together these used 27 vCPU-minutes."]}}